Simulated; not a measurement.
{"material": "amorphous HfO₂", "defect": "Ga in place of Hf", "method": "These results are calculated by density functional theory, in the hybrid HSE06 unless a key names another functional. The film is modelled by 6 periodic cells, with no surface, which were chosen from 12 for a low energy and a wide gap. First the learned potential PET-MAD-S 1.6 quenched them from the melt at about 70 K/ps, with springs to keep hot anions from pairing. r²SCAN then aged each by keeping whichever of over 100 local disturbances lowered it, and r²SCAN+rVV10 relaxed it to zero stress. Plain r²SCAN then relaxed its atoms once more. Each site is a random Hf atom of a cell. The film only relaxes about the defect, and isn't melted or annealed with it, so an impurity that was there during growth may be bonded otherwise. Our plane-wave PAW DFT code relaxed each charge at fixed volume and spin, first in r²SCAN (500 eV) from distorted starts and from the neighbouring charges' structures, and then in HSE06 (450 eV) from the best of those, at Γ. Spin–orbit coupling and zero-point motion are left out. Charged cells have Kumagai and Oba's correction, and vertical levels that of Gake et al., both in our own code, with the film's dielectric constants from perturbation theory in r²SCAN, at Γ in one to three of its cells.", "known_error": "In our tests, mostly on vacancies, H and main-group guests in oxides and nitrides, a site's thermodynamic level in HSE06 moved by 0.05 eV in VASP at the same structures (root mean square), by 0.2 in a cell four times as large, and by 0.2 with 60% more starts, which moved a mean of six sites by 0.1. Most hardly moved, and a few by 1 eV or more. Those starts moved HSE06's vertical levels by 0.4 eV, and formation energies in both HSE06 and r²SCAN by 0.2, apart from two sites in Si₃N₄. Where we compared them, HSE06's gaps of such cells lay from about 1.5 eV under measured ones (SiO₂ and AlN) to about 1 over (Nb₂O₅), so whether a level near an edge is in a real film's gap isn't settled.", "check_against_measurements": "In HSE06, eleven vertical levels in amorphous oxides were 0.9 eV from measured absorption, photoemission and detrapping energies (root mean square), which misses our bar of 0.6, though an absorption also has the attraction that these leave out. The error in a change was 1.2 eV, against 2.1 for predicting none. HSE06's thermodynamic levels in two silicate glasses failed against redox potentials in melts: under 80% of pairs were in order, and changes were worse than predicting none. A melt compensates each charge and these cells don't, and the errors follow the defect's charge, by about 1 eV for each unit.", "definitions": "A level is the Fermi level at which two relaxed charges are equal in energy, whatever barrier lies between them. A vertical level keeps the atoms of its first charge, and has no attraction between electron and hole. Each method's edges are its own highest filled and lowest empty levels of the same cell with nothing added. They can be tail states, and they and the film's own traps can lie on the miscoordinated atoms that a fast quench leaves. U is the level at which a charge gains an electron less that at which it loses one. It is given only at sites where every carrier is on or beside the defect, and the spin on the Ga changes in both steps with no bond between anions made or broken, so its mean needn't be the difference of the mean levels. A carrier counts as spread if under about half of it lies in a sphere of 15 atoms' volume. So small a cell can't hold a shallow, hydrogen-like state. A state with no unpaired electron is spin-restricted. Each method has its own state of each charge, which is the lowest that it found, except that one with a spread carrier has to be 0.7 eV lower to count, and one with a carrier trapped elsewhere 0.5 eV. Charges that weren't tried can be lower, as the film itself can trap further carriers. A bond is any contact within 0.45 Å of the covalent radii's sum that no third atom bridges at over 80°. Formation energies have the Fermi level at the method's own valence edge, and exchange atoms with α-Ga and hcp Hf. They leave out what the glass itself gained, where undoing the defect shows a gain. If the Ga held all the change, its formal valence would be the charge plus 4. An atom's spin or share is that in its Voronoi cell.", "charges_tried": ["0", "−1", "−2", "−3"], "site": "6 of 6", "place_angstrom": [4.3, 5.72, 5.97], "bonds_of_the_Hf_that_was_there_in_r2scan": "O at 2.06, O at 2.07, O at 2.07, O at 2.10, O at 2.11, O at 2.18 Å", "the_host_cells_atoms_by_number_of_bonds_in_r2scan": {"Hf": {"5": 1, "6": 12, "7": 19, "8": 4}, "O": {"2": 3, "3": 42, "4": 25, "5": 2}}, "structure_before_relaxing_made_from_the_r2scan_host": {"lattice_angstrom": [[11.318, 0.218, -0.187], [0.216, 10.967, -0.018], [-0.187, -0.018, 10.689]], "positions_angstrom": {"Hf1": [10.1, 7.27, 6.88], "Hf2": [10.08, 7.34, -0.16], "Hf3": [4.22, 4.71, 1.27], "Hf4": [3.18, 8.56, 7.41], "Hf5": [0.74, 1.91, 9.26], "Hf6": [3.31, 7.65, 10.53], "Hf7": [9.92, 6.94, 3.65], "Hf8": [4.31, 1.42, 3.61], "Hf9": [8.03, 4.73, 6.18], "Hf10": [7.99, 10.23, 10.1], "Hf11": [1.18, 5.61, 9.34], "Hf12": [7.8, 1.91, 4.42], "Hf13": [5.63, 3.45, 8.88], "Hf14": [8.94, 9.8, 5.06], "Hf15": [10.22, 3.78, 3.94], "Hf16": [-0.33, 9.79, 8.67], "Hf17": [8.78, 4.35, 9.51], "Hf18": [6.71, 10.39, 2.45], "Hf19": [6.57, 7.14, 8.35], "Hf20": [2.04, 3.28, 3.38], "Hf21": [1.45, 6.5, 2.17], "Hf22": [1.15, 5.49, 5.66], "Hf23": [7.9, 4.55, 2.11], "Hf24": [3.75, 8.6, 3.21], "Hf25": [6.62, 7.55, 4.53], "Hf26": [10.22, 2.08, 1.03], "Hf27": [1.9, 0.21, 1.03], "Hf28": [3.78, 1.9, 6.77], "Hf29": [4.54, -0.04, 9.56], "Hf30": [0.54, 1.5, 5.99], "Hf31": [6.94, 7.34, 1.05], "Hf32": [6.18, 10.42, 6.59], "Hf33": [1.08, 9.06, 5.13], "Hf34": [10.05, 9.96, 1.89], "Hf35": [8.76, 1.84, 7.6], "O36": [9.69, 5.17, 2.56], "O37": [3.11, 9.21, 5.15], "O38": [9.78, 5.43, 5.28], "O39": [1.72, 8.12, 3.36], "O40": [7.88, 0.41, 6.14], "O41": [3.01, 9.28, 1.21], "O42": [3.91, 9.16, 9.28], "O43": [-0.02, 0.03, 1.91], "O44": [1.46, 3.71, 9.03], "O45": [4.67, 6.93, 7.61], "O46": [5.22, 1.12, 5.49], "O47": [6.82, 5.11, 8.75], "O48": [8.09, 9.11, 1.48], "O49": [5.84, 8.35, 2.53], "O50": [0.67, 3.43, 5.29], "O51": [7.43, 2.56, 8.99], "O52": [6.85, 9.63, 4.55], "O53": [2.89, 4.73, 4.82], "O54": [10.83, 1.2, 7.48], "O55": [6.56, 8.44, 6.69], "O56": [8.64, 3.49, 0.59], "O57": [6.64, 10.46, 8.54], "O58": [4.18, 3.32, 2.84], "O59": [8.41, 6.46, 7.53], "O60": [6.31, 1.42, 3.07], "O61": [10.65, 7.96, 8.67], "O62": [4.65, 7.15, 4.48], "O63": [10.56, 7.67, 1.81], "O64": [8.84, 0.55, 0.82], "O65": [4.28, 10.51, 7.26], "O66": [7.81, 4.04, 4.18], "O67": [8.43, 6.07, 0.42], "O68": [6.09, 5.48, 1.71], "O69": [6.28, 10.68, 0.41], "O70": [13.85, 1.58, 2.38], "O71": [8.97, 2.56, 2.78], "O72": [8.68, 7.77, 5.19], "O73": [9.27, 3.87, 7.57], "O74": [4.69, 10.48, 3.01], "O75": [0.48, 5.53, 3.71], "O76": [0.31, 5.68, 7.47], "O77": [3.1, 5.57, 10.33], "O78": [8.67, 10.98, 3.39], "O79": [-0.68, 5.29, -0.74], "O80": [1.95, 1.55, 7.47], "O81": [4.43, 3.86, 7.11], "O82": [10.03, 2.55, 9.59], "O83": [2.17, 4.61, 1.87], "O84": [4.95, 3.51, 10.67], "O85": [4.87, 1.65, 8.45], "O86": [10.4, 9.15, 3.78], "O87": [9.76, 2.22, 5.3], "O88": [2.78, 1.97, 4.98], "O89": [3.51, 6.84, 1.9], "O90": [2.57, 6.8, 6.28], "O91": [0.65, 10.94, 4.84], "O92": [10.21, 9.42, -0.15], "O93": [1.0, 6.91, 0.3], "O94": [5.38, 7.29, 10.3], "O95": [8.98, 0.03, 8.69], "O96": [7.32, 2.83, 6.29], "O97": [11.37, 7.46, 5.24], "O98": [12.01, 2.19, 11.05], "O99": [2.2, 7.41, 8.86], "O100": [10.13, 9.39, 6.61], "O101": [0.15, 2.76, 2.81], "O102": [7.8, 8.15, 9.74], "O103": [3.03, 0.9, 10.38], "O104": [7.86, 6.76, 3.06], "O105": [1.33, 9.34, 7.2], "O106": [0.72, -0.22, 9.83], "O107": [6.39, 5.84, 5.77], "Ga108": [4.3, 5.72, 5.97]}}, "gap_in_hse06_ev": 5.61, "gap_in_r2scan_ev": 4.49, "levels": [{"charges": "0/−1", "above_valence_edge_in_hse06_ev": 0.95, "below_conduction_edge_in_hse06_ev": 4.66, "above_valence_edge_in_r2scan_ev": 0.29, "notes_on_hse06": ["Here the spin changes on the atoms beside the Ga, and hardly on the Ga itself."]}, {"charges": "−1/−2", "above_valence_edge_in_hse06_ev": 5.14, "below_conduction_edge_in_hse06_ev": 0.48, "above_valence_edge_in_r2scan_ev": 4.32}, {"charges": "−2/−3", "above_valence_edge_in_hse06_ev": 3.34, "below_conduction_edge_in_hse06_ev": 2.27, "above_valence_edge_in_r2scan_ev": 2.53}, {"charges": "−1/−3", "above_valence_edge_in_hse06_ev": 4.24, "below_conduction_edge_in_hse06_ev": 1.37, "above_valence_edge_in_r2scan_ev": 3.42}], "vertical_levels": [{"from_charge": "0", "to_charge": "−1", "above_valence_edge_in_hse06_ev": 2.78, "below_conduction_edge_in_hse06_ev": 2.83}, {"from_charge": "−2", "to_charge": "−1", "above_valence_edge_in_hse06_ev": 2.64, "below_conduction_edge_in_hse06_ev": 2.97}, {"from_charge": "−2", "to_charge": "−3", "above_valence_edge_in_hse06_ev": 5.23, "below_conduction_edge_in_hse06_ev": 0.38}, {"from_charge": "−3", "to_charge": "−2", "above_valence_edge_in_hse06_ev": 1.56, "below_conduction_edge_in_hse06_ev": 4.05}], "u_by_charge_in_hse06_ev": {"−2": -1.8}, "states_in_hse06": [{"charge": "0", "unpaired_electrons": 1, "carriers": "on or beside the defect", "lowest_of_the_charges_tried_at_fermi_levels": "below 0.95 eV", "formation_energy_in_r2scan_ev": 7.56, "bonds_of_the_added_Ga": "O at 1.95, O at 1.99, O at 2.02, O at 2.05, O at 2.07, O at 2.09 Å", "atoms_with_most_spin": [{"atom": "O45", "spin": 0.5, "from_the_added_atom_angstrom": 2.1, "bonds": "Hf at 2.05, Ga at 2.09, Hf at 2.19 Å"}, {"atom": "O55", "spin": 0.48, "from_the_added_atom_angstrom": 3.4, "bonds": "Hf at 2.15, Hf at 2.21, Hf at 2.38 Å"}], "other_minima": [{"uncorrected_energy_over_this_in_hse06_ev": -0.25, "unpaired_electrons": 1, "carriers": "some trapped elsewhere in the film"}, {"uncorrected_energy_over_this_in_hse06_ev": -0.16, "unpaired_electrons": 1, "carriers": "some trapped elsewhere in the film"}], "unpaired_electrons_tried_in_either_method": [1], "starts": {"HSE06": 4, "r²SCAN": 10}, "largest_force_ev_per_angstrom": 0.01, "relaxed_positions_of_atoms_that_moved_over_0.15_angstrom": {"Hf22": [1.29, 5.46, 5.75], "Hf28": [3.68, 2.54, 6.6], "Hf29": [4.45, 0.05, 9.41], "Hf32": [6.07, 10.56, 6.54], "O45": [4.83, 7.19, 7.52], "O46": [5.05, 1.3, 5.57], "O47": [6.86, 5.1, 8.92], "O53": [3.08, 4.4, 5.33], "O57": [6.6, 10.62, 8.48], "O65": [4.28, 10.35, 7.29], "O75": [0.65, 5.47, 3.78], "O80": [2.01, 1.78, 7.39], "O81": [4.6, 4.24, 7.35], "O85": [4.69, 1.79, 8.25], "O88": [2.64, 1.86, 4.9], "O103": [2.88, 0.94, 10.21]}}, {"charge": "−1", "unpaired_electrons": 0, "lowest_of_the_charges_tried_at_fermi_levels": "above 0.95 eV and below 4.24 eV", "formation_energy_in_r2scan_ev": 7.84, "correction_included_in_hse06_ev": 0.32, "bonds_of_the_added_Ga": "O at 1.95, O at 1.98, O at 2.04, O at 2.05, O at 2.06, O at 2.09 Å", "unpaired_electrons_tried_in_either_method": [0], "starts": {"HSE06": 2, "r²SCAN": 14}, "largest_force_ev_per_angstrom": 0.03, "relaxed_positions_of_atoms_that_moved_over_0.15_angstrom": {"Hf22": [1.28, 5.46, 5.74], "Hf28": [3.7, 2.54, 6.6], "Hf29": [4.45, 0.05, 9.41], "O42": [3.78, 9.23, 9.38], "O45": [4.72, 7.1, 7.59], "O46": [5.05, 1.3, 5.57], "O47": [6.86, 5.13, 8.9], "O53": [3.08, 4.43, 5.38], "O55": [6.72, 8.58, 6.74], "O57": [6.62, 10.72, 8.52], "O65": [4.34, 10.3, 7.31], "O75": [0.64, 5.45, 3.77], "O80": [2.01, 1.76, 7.39], "O81": [4.62, 4.23, 7.34], "O85": [4.67, 1.8, 8.27], "O88": [2.64, 1.87, 4.9], "O103": [2.88, 0.94, 10.22], "Ga108": [4.34, 5.85, 6.14]}}, {"charge": "−2", "unpaired_electrons": 1, "carriers": "on or beside the defect", "formation_energy_in_r2scan_ev": 12.16, "correction_included_in_hse06_ev": 0.76, "bonds_of_the_added_Ga": "O at 1.93, O at 1.94, O at 2.05, O at 2.18 Å", "atoms_with_most_spin": [{"atom": "Ga108", "spin": 0.49}], "other_minima": [{"uncorrected_energy_over_this_in_hse06_ev": 0.13, "unpaired_electrons": 1}], "unpaired_electrons_tried_in_either_method": [1], "starts": {"HSE06": 2, "r²SCAN": 19}, "largest_force_ev_per_angstrom": 0.045, "relaxed_positions_of_atoms_that_moved_over_0.15_angstrom": {"Hf4": [3.1, 8.63, 7.59], "Hf21": [1.61, 6.28, 2.29], "Hf22": [1.37, 5.67, 5.54], "O37": [3.0, 9.71, 4.69], "O39": [1.76, 7.96, 3.39], "O42": [3.89, 9.19, 9.43], "O45": [4.63, 7.15, 7.61], "O53": [2.68, 5.11, 4.11], "O62": [4.65, 7.45, 4.55], "O63": [10.38, 7.75, 1.8], "O74": [4.77, 10.53, 2.82], "O75": [0.31, 5.53, 3.71], "O76": [0.48, 5.7, 7.4], "O81": [4.33, 3.66, 7.25], "O83": [2.15, 4.42, 1.65], "O85": [5.02, 1.49, 8.35], "O90": [2.46, 7.33, 6.08], "O91": [0.49, 10.95, 4.96], "O93": [0.95, 6.73, 0.44], "Ga108": [4.31, 6.17, 5.97]}}, {"charge": "−3", "unpaired_electrons": 0, "carriers": "on or beside the defect", "lowest_of_the_charges_tried_at_fermi_levels": "above 4.24 eV", "formation_energy_in_r2scan_ev": 14.69, "correction_included_in_hse06_ev": 1.21, "bonds_of_the_added_Ga": "O at 1.91, O at 1.94, Hf at 2.94 Å", "other_minima": [{"uncorrected_energy_over_this_in_hse06_ev": 0.14, "unpaired_electrons": 0}], "unpaired_electrons_tried_in_either_method": [0, 2], "starts": {"HSE06": 2, "r²SCAN": 35}, "largest_force_ev_per_angstrom": 0.028, "relaxed_positions_of_atoms_that_moved_over_0.15_angstrom": {"Hf1": [10.21, 7.15, 6.89], "Hf2": [10.32, 7.39, -0.17], "Hf6": [3.52, 7.61, 10.57], "Hf7": [9.72, 6.95, 3.65], "Hf9": [7.93, 4.6, 6.24], "Hf10": [7.95, 10.33, 9.93], "Hf11": [1.32, 5.56, 9.37], "Hf13": [5.89, 3.27, 9.26], "Hf15": [10.09, 3.91, 3.79], "Hf17": [8.95, 4.49, 9.45], "Hf18": [6.6, 10.46, 2.21], "Hf19": [6.72, 7.03, 8.43], "Hf20": [1.92, 3.29, 3.19], "Hf21": [1.5, 6.34, 2.35], "Hf22": [1.51, 5.52, 5.69], "Hf23": [7.43, 3.95, 2.09], "Hf25": [6.51, 7.6, 5.0], "Hf28": [3.73, 2.54, 6.82], "Hf29": [4.42, 0.05, 9.46], "Hf30": [0.59, 1.6, 5.89], "Hf31": [7.01, 7.28, 1.27], "Hf32": [6.0, 10.55, 6.58], "O36": [8.88, 5.23, 2.65], "O37": [3.14, 9.4, 5.04], "O38": [9.52, 5.39, 5.24], "O42": [4.1, 9.09, 9.32], "O44": [1.57, 3.66, 9.26], "O45": [2.92, 4.49, 6.72], "O46": [5.11, 1.33, 5.62], "O47": [6.94, 4.98, 8.99], "O48": [7.99, 9.21, 1.17], "O49": [5.62, 8.64, 1.92], "O50": [0.63, 3.55, 5.05], "O51": [7.55, 2.32, 9.07], "O52": [6.78, 9.63, 4.85], "O53": [2.43, 5.22, 3.93], "O55": [5.85, 8.45, 6.94], "O56": [8.73, 3.64, 0.56], "O57": [6.58, 10.86, 8.44], "O59": [8.64, 6.27, 7.81], "O61": [10.86, 7.94, 8.63], "O62": [4.81, 7.36, 4.22], "O63": [10.39, 7.76, 1.82], "O65": [4.18, 10.57, 7.36], "O66": [7.43, 3.85, 4.25], "O67": [8.52, 6.48, 0.05], "O68": [6.14, 5.57, 1.99], "O69": [6.25, 11.0, 0.28], "O72": [8.66, 7.78, 5.51], "O75": [-0.05, 5.43, 3.33], "O77": [3.41, 5.46, 10.27], "O78": [8.51, 10.82, 3.32], "O79": [-0.49, 5.27, -0.7], "O80": [1.96, 1.78, 7.41], "O81": [5.19, 3.9, 7.4], "O83": [2.15, 4.48, 1.57], "O84": [5.56, 3.53, 11.24], "O85": [4.53, 1.91, 8.62], "O87": [9.8, 2.29, 5.17], "O88": [2.76, 2.22, 4.96], "O90": [2.47, 7.21, 6.14], "O93": [1.13, 6.82, 0.4], "O94": [5.6, 7.16, 10.27], "O96": [7.43, 2.66, 6.37], "O97": [11.34, 7.27, 5.15], "O99": [2.42, 7.33, 8.88], "O100": [10.35, 9.33, 6.51], "O101": [-0.01, 2.82, 2.65], "O102": [7.76, 8.53, 9.09], "O103": [2.88, 0.87, 10.35], "O104": [7.74, 7.49, 3.26], "O105": [1.48, 9.42, 7.29], "O107": [6.55, 6.04, 6.29], "Ga108": [4.35, 5.62, 7.39]}}]}